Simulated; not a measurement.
{"material": "amorphous Si₅₈Zn₂₇La₁₅ oxide", "nominal_atomic_percent": {"La": 5.65, "O": 62.34, "Si": 21.85, "Zn": 10.17}, "how_its_cells_were_made": "The learned potential PET-MAD-S 1.6 cooled 6 melts of about 100 atoms (starting temperature 3700 to 4000 K) at 80 to 88 K/ps, with its pressure corrected to DFT's, to 45% of their starting temperature, and then to 300 K in a few ps. VASP, in r²SCAN+rVV10 without spin, then relaxed each glass's atoms and volume at 0 K. Springs kept the hot anions from pairing. So fast a quench leaves more disorder than a real glass has, and the composition may really crystallise or unmix.", "cell": "Number 2 of 6. One cell's values scatter about the glass's.", "atoms_in_the_cell": {"La": 6, "O": 63, "Si": 22, "Zn": 10}, "structure": {"method": "A learned potential's quench, last relaxed in r²SCAN+rVV10 by our DFT code.", "cubic_cell_side_angstrom": 11.001, "positions_angstrom": {"La": [[2.61, 4.32, 10.16], [7.55, 6.64, 4.61], [3.99, 10.17, 1.91], [10.83, 6.99, 9.32], [2.84, 2.41, 4.36], [7.19, 3.08, 9.71]], "O": [[8.56, 2.53, 2.49], [1.55, 6.36, 0.07], [5.38, 2.58, 2.71], [1.75, 10.06, 2.44], [4.92, 3.63, 5.06], [7.04, 2.03, 4.6], [2.1, 10.2, 5.83], [7.35, 5.54, 9.07], [2.05, 8.69, 10.22], [7.08, 5.27, 6.48], [7.47, 4.31, 0.83], [0.74, 8.35, 7.42], [0.65, 3.66, 0.62], [3.52, 10.83, 10.49], [0.84, 8.86, 4.36], [3.67, 7.83, 1.18], [0.86, 0.05, 10.57], [8.45, 0.06, 3.43], [0.73, 6.55, 3.17], [3.07, 1.99, 1.85], [0.46, 2.98, 9.15], [9.24, 0.75, 8.45], [5.62, 6.86, 3.1], [2.1, 10.47, 8.29], [9.75, 10.68, 6.06], [1.47, 5.46, 8.32], [1.38, 5.78, 5.68], [3.71, 5.7, 6.95], [3.37, 8.37, 7.23], [4.75, 0.55, 6.36], [5.87, 10.58, 3.22], [9.38, 2.4, 10.64], [9.62, 1.99, 4.83], [8.69, 3.74, 7.92], [5.54, 7.14, 8.18], [3.87, 8.8, 3.97], [7.32, 8.91, 4.63], [6.12, 6.57, 10.9], [5.09, 4.54, 9.1], [9.33, 5.14, 2.57], [9.01, 9.07, 7.92], [0.41, 1.67, 6.65], [10.19, 8.47, 2.3], [7.04, 4.4, 3.48], [0.65, 0.54, 4.25], [3.8, 6.53, 9.9], [5.55, 0.58, 8.98], [3.27, 6.19, 3.92], [2.43, 3.51, 6.65], [9.57, 10.26, 0.63], [5.05, 1.97, 0.11], [3.25, 2.09, 9.16], [7.63, 9.0, 1.98], [4.2, 4.36, 1.07], [7.24, 10.98, 7.03], [5.14, 7.25, 5.58], [6.25, 2.48, 7.53], [1.54, 4.2, 3.52], [9.07, 7.67, 0.06], [9.77, 7.42, 4.75], [3.19, 0.2, 3.96], [9.89, 4.99, 10.22], [9.4, 6.31, 7.44]], "Si": [[2.08, 10.28, 9.89], [10.55, 3.52, 10.43], [2.16, 5.09, 6.93], [5.5, 6.1, 9.47], [8.41, 1.62, 3.82], [1.76, 10.26, 4.17], [4.32, 1.14, 9.87], [7.31, 9.87, 3.37], [8.15, 4.1, 2.26], [8.2, 5.27, 7.67], [4.37, 2.79, 1.45], [5.95, 0.9, 7.36], [10.64, 0.9, 5.46], [6.07, 3.2, 4.04], [8.77, 10.56, 7.41], [9.03, 8.81, 1.18], [2.8, 7.37, 10.91], [1.75, 5.68, 4.11], [4.41, 7.17, 7.04], [10.85, 7.86, 3.64], [4.42, 7.31, 4.08], [2.01, 9.28, 7.13]], "Zn": [[9.94, 0.56, 10.21], [5.41, 4.15, 6.96], [4.76, 10.36, 4.93], [0.14, 4.7, 2.11], [5.0, 6.19, 1.41], [0.31, 10.41, 1.4], [1.85, 2.03, 7.87], [9.98, 8.1, 6.54], [10.05, 2.5, 7.79], [8.07, 6.01, 10.94]]}}, "density": {"method": "The volume that VASP's r²SCAN+rVV10 gave after the learned potential's quench.", "known_error": "It was 4% from the measured density (root mean square) in 45 oxide glasses and dense films.", "g_per_cm3": 3.88}, "thermal_conductivity": {"method": "Calculated by the harmonic theory of Allen and Feldman, in r²SCAN+rVV10 without spin, by our plane-wave PAW DFT code. That relaxed the cell's atoms again at its volume, to 0.003 eV/Å, and found its force constants by perturbation theory, at 500 eV and Γ. They were interpolated to 4×4×4 wavevectors, with the long-ranged forces of the Born charges. A mode's diffusivity sums its couplings to the others by the heat flux, and we gave that sum's delta function a Gaussian's standard deviation of 1.3 meV, which is four spacings of the lower half of the modes. The modes have Bose–Einstein statistics, and the structure is frozen at every temperature. Anharmonicity, the long free paths of sound waves, any electrons' heat and a film's interfaces are left out.", "known_error": "It usually reads low, and it failed its check on films. For about 55 bulk oxide glasses at room temperature, it gave a median 0.8 of the measured value, and 0.65 to 1.1 for eight in ten. About a quarter of those were measured as diffusivities, which we multiplied by our own heat capacities. For 19 oxide and nitride films the median was 0.8 too, but that range was 0.5 to 1.6, and it predicted the changes between one laboratory's films no better than assuming none. In–Zn and In–Ga–Zn oxides read 0.45 to 0.75, and no oxide of Hf or Zr could be checked. Other temperatures are nearly unchecked, and the cold values can be much lower still, as Si₃N₄'s was at 100 K.", "at_300_k_w_per_m_k": 0.676, "along_x_y_and_z_at_300_k_w_per_m_k": [0.702, 0.626, 0.698], "by_temperature_w_per_m_k": {"100 K": 0.376, "150 K": 0.496, "200 K": 0.576, "250 K": 0.633, "300 K": 0.676, "400 K": 0.734, "500 K": 0.77, "600 K": 0.794}}, "dielectric_response": {"method": "Perturbation theory in r²SCAN+rVV10 by our DFT code, on a shifted 2×2×2 mesh, with the ions' part from the harmonic modes at Γ. One soft mode can dominate that part in a cell.", "known_error": "These weren't themselves checked against measurements. In 356 oxide cells both constants were a median 2% above those of a method in VASP, whose static constant erred by about 25% against measured oxides. That one was 1.6 to 1.8 times too high for five of nine films with much La or Zr, and only 0.4 to 0.6 of the four highest measured constants, those of Nb₂O₅, SrTa₂O₆, LaLuO₃ and a bismuth borate.", "electronic_dielectric_constant": 2.9, "static_dielectric_constant": 9.27, "mean_born_charges_e": {"La": 3.98, "O": -1.85, "Si": 3.25, "Zn": 2.1}}, "run_times": ["r²SCAN+rVV10 relaxation, perturbation theory with a field and Allen–Feldman sums in our DFT code (101 atoms): 488 s on 16 vCPUs (AMD EPYC)."]}